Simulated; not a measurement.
{"property": "how strain changes a hop's barrier", "host": "hexagonal La2O3", "formula": "La2O3", "defect": "an interstitial Ta", "symbol": "Ta_i", "method": "Plane-wave PAW DFT, in a supercell of 120 sites with one k-point away from Γ, Gaussian smearing of 0.01 eV and no symmetry, at 0 K and without vibrations, dispersion or spin–orbit coupling. The starts are the lowest form and the highest saddle of the lowest path for long-range travel that a search with elastic bands had found in r²SCAN, without strain and with an older build. r²SCAN relaxed the atoms to 0.005 eV/Å without strain, and to 0.01 at each strain of the series. The saddle, to twice those forces, came from a minimum-mode search that tested its curvature and order once but not its ends, and was mostly followed by relaxations across that mode and our own Newton steps along it. HSE06 and PBEsol each moved the atoms again, without strain. Each method has its own lattice and elastic constants, and its cutoff's middle is 570 eV in r²SCAN, 510 eV in HSE06 and 510 eV in PBEsol. Each relaxed cell was searched for lower electronic states, with an open shell's net spin held. A strained one starts from the unstrained structure and magnetic order, so another form may come lower under strain. Dipoles come from the stress less the perfect supercell's, averaged over the defect's own symmetry. Charged formation energies have Kumagai and Oba's correction, with r²SCAN's static permittivity and its slope in the strain. Their dipoles take the band edge's own slope, in place of the program's estimated offset. A barrier is a plain difference of energies.", "known_error": "This kind missed its check against measurements. The main methods missed five measured migration volumes, all small, by 93% of their mean size on average. Only one was in a host with a gap, germanium, where r²SCAN has the right sign but over twice the size. No saddle's anisotropy was checked. A migration volume can depend on the supercell's size, mostly in oxides and Ge. In r²SCAN a larger supercell changed 13 of 77 migration volumes by over 10% and 0.5 Å³, with a median of 19% among those. Ten of them were among the 32 in oxides, and two among the five in Ge.", "definitions": "Strain and stress are positive in tension. The conventional cell's a lies along x and its b in the plane of x and y, and tensors are listed as xx, yy, zz, yz, xz and xy. The elastic dipole is minus the formation energy's slope in the strain, with the atoms' chemical potentials fixed. The relaxation volume is that energy's slope in the pressure, where 1 Å³ is 6.24 meV/GPa. It's the crystal's change of volume at a fixed number of sites. An atom's listed neighbours are only its nearest, and may leave out bonds that are over about a tenth longer. A charged defect's values depend on where its electrons go, and have the Fermi level tied to the valence band's top unless they name the conduction band. Where a strain splits either edge, dipoles and slopes take its mean. In this host two valleys of the valence band's top are nearly level, so its slope is a blend of theirs. The barrier is the saddle's energy over the lowest form's, which needn't lie beside it, and leaves out the defect's formation. The migration dipole is the saddle's less the mean over the lowest form's orientations, and a positive migration volume means that pressure raises the barrier. Under biaxial strain the crystal is a film on the named plane with a free face, and under uniaxial stress a bar along the named direction with free sides, both by linear elasticity. Slopes are for the printed orientation under each equivalent plane or direction. The series takes at each sign the one that lowers the energy most, as if the defect could turn, and does so for the form and the saddle separately, so it gives the easiest copy of this hop, which needn't be enough for long-range travel. The barrier's slopes hold only while a strain splits the lowest form's orientations by less than kT.", "notes": ["Another saddle on the path lay within 0.15 eV of this one, and could become the highest under strain.", "This charge needn't be the stable one at a given Fermi level.", "Without strain, one such path runs only within one plane, or any equivalent one, and the search found none as low that spreads further.", "All the methods share a supercell and k-point that needn't have the host's symmetry. Where an unpaired electron has nearly equal orbitals to choose from, that can pick one or turn the dipole.", "At a biaxial strain of -2% in r²SCAN, the saddle may have changed its form, as an atom moved 0.31 Å.", "At some strains the program doubted the state or energy of the saddle (changed_orbitals)."], "host_crystal": {"space_group": "P-3m1", "a_b_c_Å": {"r²SCAN": [3.935, 3.935, 6.127], "HSE06": [3.919, 3.919, 6.139], "PBEsol": [3.906, 3.906, 6.041]}, "volume_per_atom_Å3": {"r²SCAN": 16.43, "HSE06": 16.33, "PBEsol": 15.97}, "bulk_modulus_GPa": {"r²SCAN": 116, "HSE06": 117, "PBEsol": 117}, "elastic_constants_in_r²SCAN_GPa": {"C11": 212, "C12": 127, "C13": 85, "C14": 31, "C24": -31, "C33": 134, "C44": 64, "C56": 31, "C66": 43}, "band_gap_eV": {"r²SCAN": 4.23, "HSE06": 5.28, "PBEsol": 3.77}, "gap_under_pressure_meV_per_GPa": {"r²SCAN": 1.8, "HSE06": 5.2, "PBEsol": 2.1}}, "lowest_form": {"charge": 2, "net_spin_μB": 3, "structure_in_r²SCAN": {"point_group_within_0.04_Å": "2/m", "in_words": "One Ta lies between the sites, with 6 O at 2.23 Å and 6 La at 3.01 Å. The largest moments, in μB, are 1.68 on Ta, 0.12 on La, 0.12 on La and 0.12 on La.", "nearest_atoms_Å": ["Ta 0.00 0.00 0.00", "O 1.77 -1.02 0.88", "O 1.77 1.02 -0.88", "O 0.00 -2.05 -0.87", "O 0.00 2.05 0.87", "O -1.77 -1.02 0.88", "O -1.77 1.02 -0.88", "La -2.09 1.22 1.79", "La 2.09 -1.22 -1.79", "La 0.00 2.42 -1.79", "La -2.09 -1.22 -1.79", "La 2.09 1.22 1.79", "La 0.00 -2.42 1.79"]}, "Bader_charges_and_volumes_in_r²SCAN": "Ta +1.73 e and 12.8 Å³; the perfect host's La +2.09 e and 18.8 Å³; the perfect host's O -1.39 e and 14.8 Å³", "elastic_dipole_eV": {"r²SCAN": [3.8, 3.8, 18.1, 0.0, 0.0, 0.0], "HSE06": [4.7, 4.8, 17.5, 0.0, 0.0, 0.0], "PBEsol": [5.9, 5.9, 16.0, 0.0, 0.0, 0.0]}, "relaxation_volume_Å3": {"r²SCAN": 17.8, "HSE06": 17.2, "PBEsol": 17.1}, "relaxation_volume_with_the_Fermi_level_at_the_conduction_band_Å3": {"r²SCAN": 18.4, "HSE06": 18.9, "PBEsol": 17.7}}, "saddle": {"charge": 2, "net_spin_μB": 3, "structure_in_r²SCAN": {"point_group_within_0.04_Å": "1", "in_words": "One Ta has 4 O at 1.91 to 2.16 Å, 1 La at 2.72 Å and 1 La at 2.99 Å, and lies 1.07 Å from a site of O, which in the perfect crystal has 4 neighbours at a mean 2.39 Å. One O has 1 Ta at 2.00 Å and 4 La at 2.38 to 2.64 Å, and lies 0.99 Å from a site of O, which in the perfect crystal has 4 neighbours at a mean 2.39 Å. The host's other largest moves are La by 1.12 Å, O by 0.73 Å, La by 0.53 Å and O by 0.44 Å. The largest moments, in μB, are 1.37 on Ta, 0.24 on La, 0.19 on La and 0.18 on La.", "nearest_atoms_Å": ["O -0.16 -0.22 0.96", "Ta 0.16 0.22 -0.96", "O -0.25 1.87 -1.84", "O 1.42 -1.21 -1.64", "O -1.56 -0.94 -1.56", "La -2.25 -1.36 0.81", "La 1.99 -1.43 0.92", "La -0.15 2.37 1.09", "La -0.15 -0.23 3.60", "La -0.28 -0.41 -3.57"]}, "Bader_charges_and_volumes_in_r²SCAN": "Ta +1.67 e and 16.4 Å³; O -1.34 e and 12.0 Å³", "elastic_dipole_eV": {"r²SCAN": [14.0, 15.8, 29.9, 2.0, 2.2, -0.2], "HSE06": [16.1, 16.7, 30.6, 2.5, 3.0, 0.7], "PBEsol": [17.5, 16.2, 28.0, 0.9, 2.4, -0.9]}, "relaxation_volume_Å3": {"r²SCAN": 33.8, "HSE06": 34.4, "PBEsol": 33.0}, "relaxation_volume_with_the_Fermi_level_at_the_conduction_band_Å3": {"r²SCAN": 34.4, "HSE06": 36.0, "PBEsol": 33.7}}, "hop": {"largest_moves_between_its_ends": "Ta by (-0.5, 0.2, 0.0) Å", "barrier_eV": {"r²SCAN": 2.21, "HSE06": 2.32, "PBEsol": 2.31}, "migration_dipole_eV": {"r²SCAN": [10.3, 12.0, 11.8, 2.0, 2.2, -0.2], "HSE06": [11.4, 12.0, 13.1, 2.5, 3.0, 0.7], "PBEsol": [11.6, 10.3, 12.0, 0.9, 2.4, -0.9]}, "migration_volume_Å3": {"r²SCAN": 16.0, "HSE06": 17.2, "PBEsol": 15.9}, "slopes_of_the_barrier": {"meV_per_%_of_biaxial_strain": {"(0 0 1)": {"r²SCAN": -72, "HSE06": -76, "PBEsol": -63}}, "meV_per_%_of_strain_under_uniaxial_stress": {"[1 0 0]": {"r²SCAN": 16, "HSE06": 15, "PBEsol": -16}, "[1 1 0]": {"r²SCAN": -11, "HSE06": -13, "PBEsol": 17}, "[0 1 0]": {"r²SCAN": -47, "HSE06": -41, "PBEsol": -38}}}, "classical_rates_with_an_assumed_prefactor_of_1e13_per_s": {"at_400_°C": {"log10_of_hops_per_s": {"r²SCAN": -3.5, "HSE06": -4.3, "PBEsol": -4.3}, "factor_at_1_GPa_of_pressure": {"r²SCAN": 0.18, "HSE06": 0.16, "PBEsol": 0.18}, "range_of_the_methods_in_decades": 0.8}}}, "agreement_of_the_methods": "Each of the defect's volumes and slopes has 3 methods. Of the 9 that aren't close to zero, they differ on the sign of 2 (the uniaxial slope for the barrier on [1 0 0] and the uniaxial slope for the barrier on [1 1 0]), and their range is a median 7% of the largest size.", "series_in_r²SCAN": {"hydrostatic_pressure": {"volume_change_%": [-1.5, 0.0, 1.5], "pressure_GPa": [1.79, 0.0, -1.68], "lowest_form": {"mean_distance_from_Ta_to_its_6_nearest_O_Å": [2.224, 2.226, 2.229]}, "saddle": {"mean_distance_from_Ta_to_its_3_nearest_O_Å": [1.973, 1.976, 1.978]}, "barrier_eV": [2.387, 2.209, 2.037]}, "biaxial_strain_on_(0 0 1)": {"strain_%": [-2.0, -1.0, 0.0, 1.0, 2.0], "stress_GPa": [-5.02, -2.41, 0.0, 2.2, 4.2], "volume_change_per_unit_strain": 0.73, "lowest_form": {"mean_distance_from_Ta_to_its_6_nearest_O_Å": [2.2, 2.213, 2.226, 2.238, 2.248]}, "saddle": {"mean_distance_from_Ta_to_its_3_nearest_O_Å": [1.971, 1.973, 1.976, 1.982, 1.987]}, "barrier_eV": [2.306, 2.265, 2.209, 2.125, 2.019]}, "uniaxial_stress_along_[1 0 0]_unless_another_is_named": {"strain_%": [-1.0, 0.0, 1.0], "stress_GPa": [-0.89, 0.0, 0.87], "volume_change_per_unit_strain": 0.14, "lowest_form": {"mean_distance_from_Ta_to_its_6_nearest_O_Å": [2.224, 2.226, 2.228]}, "saddle": {"direction": ["[1 0 0]", null, "[0 1 0]"], "mean_distance_from_Ta_to_its_3_nearest_O_Å": [1.975, 1.976, 1.978]}, "barrier_eV": [2.185, 2.209, 2.15]}}, "run_times": ["r²SCAN relaxation and search for lower states of the perfect supercell, in the DFT code (120 atoms): 177 s on 8 vCPUs (AMD EPYC).", "r²SCAN relaxation and search for lower states, in the DFT code (121 atoms): 638 s on 8 vCPUs (Intel Xeon).", "r²SCAN relaxations and searches for lower states under strain of the perfect supercell, in the DFT code, 4 runs (120 atoms): 318 to 698 s each on 8 vCPUs (AMD EPYC).", "r²SCAN relaxations and searches for lower states under strain, in the DFT code (121 atoms): 3,308 s on 8 vCPUs (AMD EPYC).", "r²SCAN saddle search and search for lower states, in the DFT code (121 atoms): 8,562 s on 8 vCPUs (Intel Xeon).", "r²SCAN saddle searches and searches for lower states under strain, in the DFT code (121 atoms): 16,095 s on 8 vCPUs (AMD EPYC 9755).", "HSE06 relaxation and search for lower states of the perfect supercell, in the DFT code (120 atoms): 48 s on one H200.", "HSE06 relaxation and search for lower states, in the DFT code (121 atoms): 34 s on one H100.", "HSE06 saddle search and search for lower states, in the DFT code (121 atoms): 233 s on one H100.", "PBEsol relaxation and search for lower states of the perfect supercell, in the DFT code (120 atoms): 154 s on 8 vCPUs (AMD EPYC).", "PBEsol relaxation and search for lower states, in the DFT code (121 atoms): 399 s on 8 vCPUs (AMD EPYC 9755).", "PBEsol saddle search and search for lower states, in the DFT code (121 atoms): 3,000 s on 8 vCPUs (AMD EPYC 9755)."]}